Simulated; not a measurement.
{"formula": "YBiWO6", "space_group": "P-31c", "property": "band gap under pressure", "method": {"name": "r²SCAN, from cells of slightly less and more volume with the shape and atoms relaxed, at 0 K", "program": "dft", "known_error": "In our tests of r²SCAN on nine mostly stiff crystals without moments, the gap's dE/d ln V was on average 1.0 eV from the measured one and its dE/dP 7 meV per GPa, though a soft crystal's error per GPa can be many times that."}, "notes": ["The slopes leave out spin–orbit coupling, which can change them.", "The remaining notes are on the crystal's structure and ground state.", "The gap in r²SCAN is typically 20 to 30% too narrow, by our tests.", "With spin–orbit coupling a gap in r²SCAN is usually too narrow, so it needn't be nearer the real one than the gap without."], "caution": "Some of these results are doubtful; see the notes after them.", "values": {"gap_slope_with_pressure_meV_per_GPa": -40.1, "gap_slope_with_log_volume_eV": 4.82, "least_direct_gap_slope_with_log_volume_eV": null, "hydrostatic_bulk_modulus_GPa": 120}, "structure": {"cell": {"a": 5.549, "c": 9.505}, "sites": [["Y", "2c", "1/3", "2/3", 0.25], ["Bi", "2b", 0, 0, 0], ["W", "2d", "2/3", "1/3", 0.25], ["O", "12i", 0.0432, 0.3802, 0.6372]], "relaxed_in": "r²SCAN", "starting_structure": "a calculated one from the Alexandria database"}, "ground_state": {"method": "r²SCAN", "program": "dft", "energy_above_hull_meV_per_atom": 118, "band_gap_eV": 1.92, "band_gap_with_spin_orbit_eV": 1.67, "magnetic_order": "none"}, "notes_on_the_results": {"notes": ["With 2% less and more volume (steps of 0.02 in ln V), and the shape and atoms relaxed, the pressure changes by +2.49 and −2.32 GPa, which is a bulk modulus of 120 GPa. Each 1% of volume changes a by 0.13% and c by 0.74%.", "The r²SCAN gap changes by −98 meV when squeezed and by +95 meV when stretched, so dE/d ln V is 4.82 eV and dE/dP is −40.1 meV per GPa.", "The least direct gap changes by −127 meV when squeezed and by +69 meV when stretched. Those make no single slope. The squeezed side alone gives a dE/d ln V of 6.36 eV and the stretched side 3.46, and neither counts as a result."]}, "run_times": {"this_property": ["r²SCAN relaxation in a fixed cell, 5 runs (18 atoms, 196 k-points): from 7 s (1 step) to 14 s (4 steps) on 16 vCPUs (AMD EPYC), summing to 53 s.", "r²SCAN single point with band energies, 3 runs (18 atoms, 48 k-points, bands at 31 k-points): 11 to 12 s each on 4 vCPUs (AMD EPYC), summing to 34 s.", "Together these used 16 vCPU-minutes."]}}